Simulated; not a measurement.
{"material": "amorphous Ga₀.₈Hf₀.₂O₁.₃₇N₀.₁₅ on Si", "family": "amorphous insulators on silicon, germanium and other cubic channels", "design": {"channel": "Si", "host": "Ga", "guest": "Hf", "share": 0.2, "nitrogen": 0.1}, "what": "one cell of amorphous Ga₀.₈Hf₀.₂O₁.₃₇N₀.₁₅", "formula": "Ga37Hf9N7O63", "method": "Quenched from the melt with the learned potential PET-MAD, which also gave the vibrations, and relaxed with its cell in r²SCAN (our DFT code). The gap with vibrations is from one snapshot, so its difference from the gap at rest is noisy. A gap is at Γ. It passes over one filled level for every 20 anions, and up to as many empty ones that are spread over fewer than ten atoms. The optical permittivity is from r²SCAN in VASP.", "check_against_measurements": {"summary": "This method failed its check, against internal photoemission from one group on 12 channels and photoemission from seven groups on silicon. Between channels, a change in the insulator's conduction edge over the channel's valence edge was 0.68 eV off (root mean square), where 0.5 was allowed and predicting no change gives 0.70. A change of insulator was 0.69 eV off for electrons, against 0.64, and 0.87 for holes, against 0.92. Without silica, both were about twice as far off as predicting no change. Against internal photoemission, the conduction edges of insulators other than silica lay 0.5 eV too low on silicon, on average, and 0.5 eV too high on germanium. Barriers for holes were 0.7 eV too high on average, and Al₂O₃'s and HfO₂'s on silicon 0.9 to 2.3 eV too high. Nine of the alloy channels weren't compared, SiGe among them. The channel's gap, which the barrier for electrons subtracts, is unchecked, as are the density, the permittivity and the bonds.", "properties": {}}, "caveats": ["By our own rule, a cell is partly crystallised if its cations' strongest Bragg peak is over half a perfect crystal's. Glassy ones have 0.15 to 0.4 of it, and some lie between.", "The hybrid's gaps of these glasses can miss those of real films by about 2 eV either way. Silica's is 9.9 eV against a measured 8.9 (Afanas'ev and Stesmans, 2000)."], "quench_ps": 14.7, "partly_crystallised": false, "density_g_cm3": 5.734, "optical_permittivity_zz": 3.655, "gap_ev": {"r2scan": 2.902, "hse06": 3.941, "dielectric_dependent_pbe0": 4.891, "dielectric_dependent_pbe0_with_vibrations": 4.61}, "cations": {"Ga": {"anions_around": 4.297, "median_bond_angstrom": 1.891}, "Hf": {"anions_around": 6.222, "median_bond_angstrom": 2.107}}, "largest_force_left_ev_angstrom": 0.035, "structure_from_learned_potential": {"lattice_angstrom": [[11.56, 0.0, 0.0], [0.0, 11.56, 0.0], [0.0, 0.0, 11.56]], "sites_fractional": [["O", 0.1061, 0.4306, 0.8094], ["Hf", 0.5354, 0.6644, 0.6509], ["O", 0.9067, 0.3572, 0.9251], ["Ga", 0.327, 0.7989, 0.8358], ["Ga", 0.9383, 0.0845, 0.3618], ["O", 0.1456, 0.587, 0.5906], ["Hf", 0.6948, 0.8962, 0.5541], ["Ga", 0.1983, 0.3129, 0.7569], ["Ga", 0.0559, 0.798, 0.7891], ["O", 0.0243, 0.69, 0.8962], ["O", 0.3184, 0.9571, 0.8389], ["O", 0.3867, 0.04, 0.4438], ["N", 0.0776, 0.571, 0.1072], ["O", 0.8526, 0.1328, 0.8175], ["Ga", 0.5961, 0.077, 0.0086], ["N", 0.9304, 0.6581, 0.3403], ["O", 0.8739, 0.7615, 0.133], ["Ga", 0.6604, 0.5035, 0.1616], ["O", 0.2042, 0.7879, 0.7278], ["O", 0.9416, 0.233, 0.4773], ["O", 0.2063, 0.1829, 0.4311], ["Hf", 0.2146, 0.998, 0.4442], ["O", 0.2988, 0.8481, 0.4939], ["Ga", 0.3598, 0.0299, 0.175], ["O", 0.4098, 0.7393, 0.3117], ["O", 0.3531, 0.3749, 0.7434], ["Ga", 0.5134, 0.1292, 0.4666], ["Ga", 0.9363, 0.6207, 0.1759], ["O", 0.7132, 0.0241, 0.661], ["Ga", 0.2307, 0.7286, 0.5802], ["O", 0.5446, 0.0782, 0.8465], ["Ga", 0.2747, 0.298, 0.0741], ["Ga", 0.1959, 0.0325, 0.769], ["O", 0.9298, 0.8082, 0.6911], ["O", 0.3684, 0.62, 0.581], ["Ga", 0.7736, 0.8289, 0.0331], ["O", 0.1048, 0.274, 0.0269], ["O", 0.7086, 0.8364, 0.2885], ["O", 0.0636, 0.961, 0.8199], ["O", 0.9497, 0.9422, 0.2684], ["Ga", 0.041, 0.6158, 0.4627], ["O", 0.1798, 0.5407, 0.379], ["Ga", 0.8338, 0.523, 0.3676], ["O", 0.8396, 0.8604, 0.4723], ["Ga", 0.3885, 0.0983, 0.8972], ["O", 0.7836, 0.1169, 0.3146], ["Ga", 0.6198, 0.5949, 0.938], ["Ga", 0.4596, 0.3189, 0.6378], ["O", 0.205, 0.0616, 0.6166], ["O", 0.3378, 0.5597, 0.1642], ["O", 0.4698, 0.5192, 0.9294], ["N", 0.2129, 0.0118, 0.2545], ["Ga", 0.764, 0.3254, 0.0083], ["Ga", 0.4526, 0.3722, 0.8736], ["O", 0.6056, 0.997, 0.4363], ["O", 0.7016, 0.4705, 0.0], ["O", 0.5752, 0.6306, 0.104], ["O", 0.6298, 0.3447, 0.1753], ["O", 0.565, 0.5253, 0.3067], ["Ga", 0.7475, 0.2714, 0.2729], ["Hf", 0.674, 0.1596, 0.7597], ["O", 0.6834, 0.2077, 0.941], ["O", 0.5386, 0.1843, 0.6129], ["O", 0.6016, 0.1352, 0.1592], ["N", 0.7451, 0.383, 0.4002], ["O", 0.4332, 0.0229, 0.0319], ["Hf", 0.4506, 0.8689, 0.4057], ["O", 0.4845, 0.9572, 0.2522], ["O", 0.0348, 0.172, 0.2573], ["Ga", 0.19, 0.5138, 0.2216], ["Ga", 0.9783, 0.8813, 0.5468], ["Ga", 0.8642, 0.8087, 0.3064], ["N", 0.7942, 0.3267, 0.6812], ["O", 0.7204, 0.7217, 0.9249], ["O", 0.9863, 0.0559, 0.0478], ["O", 0.6358, 0.5717, 0.7767], ["O", 0.6906, 0.7721, 0.6789], ["O", 0.8154, 0.5148, 0.2025], ["Ga", 0.119, 0.712, 0.0212], ["Ga", 0.9856, 0.2023, 0.1104], ["Ga", 0.7961, 0.7876, 0.793], ["Ga", 0.4697, 0.6288, 0.2284], ["O", 0.5715, 0.3337, 0.767], ["O", 0.5504, 0.2491, 0.3682], ["O", 0.8469, 0.277, 0.1384], ["Hf", 0.6576, 0.9931, 0.2537], ["O", 0.2497, 0.4344, 0.9875], ["N", 0.3484, 0.1997, 0.1898], ["O", 0.0856, 0.7738, 0.4991], ["O", 0.053, 0.2205, 0.7293], ["O", 0.4113, 0.2585, 0.9722], ["O", 0.6864, 0.9542, 0.076], ["O", 0.5512, 0.7892, 0.523], ["Ga", 0.9379, 0.0242, 0.8979], ["Ga", 0.8491, 0.3498, 0.5268], ["Ga", 0.6828, 0.4416, 0.7037], ["Ga", 0.9154, 0.2789, 0.7838], ["O", 0.1894, 0.342, 0.592], ["O", 0.195, 0.3566, 0.2159], ["O", 0.2558, 0.1711, 0.8285], ["O", 0.4245, 0.3909, 0.4998], ["N", 0.0305, 0.0237, 0.4861], ["O", 0.8431, 0.8969, 0.901], ["O", 0.2741, 0.6998, 0.9548], ["Ga", 0.5794, 0.4196, 0.4285], ["Ga", 0.2008, 0.1991, 0.2762], ["O", 0.1339, 0.8516, 0.0774], ["O", 0.4574, 0.7376, 0.7793], ["Ga", 0.5019, 0.2488, 0.2112], ["Hf", 0.0878, 0.1911, 0.558], ["Ga", 0.3396, 0.5654, 0.0043], ["Ga", 0.0772, 0.9599, 0.1697], ["Hf", 0.266, 0.4816, 0.5227], ["Hf", 0.0655, 0.4345, 0.9674], ["O", 0.932, 0.4904, 0.4961], ["O", 0.6071, 0.5027, 0.5724]]}, "structure_after_r2scan": {"lattice_angstrom": [[11.307, -0.059, 0.082], [-0.059, 11.466, 0.331], [0.082, 0.331, 11.832]], "sites_fractional": [["O", 0.1138, 0.4243, 0.7999], ["Hf", 0.5412, 0.66, 0.651], ["O", 0.9089, 0.3705, 0.9124], ["Ga", 0.3381, 0.7919, 0.8361], ["Ga", 0.9363, 0.0834, 0.3567], ["O", 0.1432, 0.5816, 0.5913], ["Hf", 0.6912, 0.9063, 0.5574], ["Ga", 0.1976, 0.3045, 0.7461], ["Ga", 0.059, 0.7859, 0.7985], ["O", 0.0515, 0.6586, 0.9015], ["O", 0.3326, 0.9505, 0.8331], ["O", 0.3802, 0.0323, 0.4388], ["N", 0.0793, 0.5766, 0.1193], ["O", 0.8558, 0.1306, 0.8306], ["Ga", 0.5944, 0.087, 0.0106], ["N", 0.9286, 0.6624, 0.3432], ["O", 0.8502, 0.7583, 0.1421], ["Ga", 0.664, 0.5128, 0.1605], ["O", 0.2098, 0.7777, 0.7339], ["O", 0.9464, 0.2328, 0.4716], ["O", 0.204, 0.1717, 0.4262], ["Hf", 0.2058, 0.9814, 0.4374], ["O", 0.3026, 0.8386, 0.4964], ["Ga", 0.3541, 0.0283, 0.1753], ["O", 0.4065, 0.7377, 0.3158], ["O", 0.3515, 0.3809, 0.7331], ["Ga", 0.5033, 0.1294, 0.4664], ["Ga", 0.9369, 0.6277, 0.1822], ["O", 0.7196, 0.0263, 0.6665], ["Ga", 0.2327, 0.7221, 0.5895], ["O", 0.5481, 0.082, 0.8522], ["Ga", 0.2654, 0.3052, 0.0683], ["Ga", 0.205, 0.0172, 0.7608], ["O", 0.9324, 0.8018, 0.702], ["O", 0.3722, 0.6165, 0.5877], ["Ga", 0.7622, 0.8294, 0.0337], ["O", 0.1021, 0.2926, 0.0227], ["O", 0.6917, 0.8375, 0.2999], ["O", 0.071, 0.9485, 0.8275], ["O", 0.9374, 0.9435, 0.2657], ["Ga", 0.0408, 0.6166, 0.4632], ["O", 0.1804, 0.5399, 0.3824], ["Ga", 0.8304, 0.5236, 0.372], ["O", 0.8322, 0.8538, 0.4786], ["Ga", 0.3862, 0.0962, 0.896], ["O", 0.7817, 0.1245, 0.3115], ["Ga", 0.6243, 0.593, 0.9282], ["Ga", 0.4603, 0.3163, 0.6358], ["O", 0.1942, 0.0378, 0.6112], ["O", 0.3436, 0.5579, 0.1723], ["O", 0.4785, 0.5098, 0.9321], ["N", 0.2085, 0.9889, 0.255], ["Ga", 0.7679, 0.3358, 0.0029], ["Ga", 0.4467, 0.3741, 0.8633], ["O", 0.6051, 0.0045, 0.4352], ["O", 0.7191, 0.4872, 0.0072], ["O", 0.5665, 0.6329, 0.0997], ["O", 0.6237, 0.3545, 0.1785], ["O", 0.5769, 0.5371, 0.3096], ["Ga", 0.7472, 0.2821, 0.2706], ["Hf", 0.6826, 0.1601, 0.7615], ["O", 0.6817, 0.2223, 0.9393], ["O", 0.5325, 0.1801, 0.6087], ["O", 0.5977, 0.1429, 0.1553], ["N", 0.7437, 0.3775, 0.4035], ["O", 0.4273, 0.0249, 0.0336], ["Hf", 0.454, 0.8656, 0.4038], ["O", 0.4841, 0.9628, 0.2528], ["O", 0.0368, 0.1711, 0.251], ["Ga", 0.1895, 0.5165, 0.2282], ["Ga", 0.9724, 0.8746, 0.552], ["Ga", 0.8507, 0.8078, 0.3114], ["N", 0.7962, 0.318, 0.6804], ["O", 0.7058, 0.7329, 0.9228], ["O", 0.9927, 0.0642, 0.0481], ["O", 0.6509, 0.5658, 0.774], ["O", 0.6871, 0.7797, 0.684], ["O", 0.8186, 0.5132, 0.2123], ["Ga", 0.1333, 0.7111, 0.0319], ["Ga", 0.9871, 0.2105, 0.1068], ["Ga", 0.7896, 0.8011, 0.7954], ["Ga", 0.4731, 0.6359, 0.2321], ["O", 0.569, 0.3304, 0.7605], ["O", 0.5375, 0.2511, 0.3645], ["O", 0.8458, 0.2835, 0.1337], ["Hf", 0.6594, 0.0004, 0.2509], ["O", 0.2499, 0.4542, 0.9869], ["N", 0.3398, 0.1986, 0.1834], ["O", 0.0862, 0.7754, 0.5027], ["O", 0.051, 0.2162, 0.7213], ["O", 0.3919, 0.2588, 0.9607], ["O", 0.687, 0.961, 0.0779], ["O", 0.5531, 0.7909, 0.5268], ["Ga", 0.9497, 0.0199, 0.9065], ["Ga", 0.8504, 0.3416, 0.5265], ["Ga", 0.6893, 0.439, 0.698], ["Ga", 0.9205, 0.2801, 0.7861], ["O", 0.1971, 0.3299, 0.5832], ["O", 0.1949, 0.3612, 0.2154], ["O", 0.2596, 0.1605, 0.8094], ["O", 0.4291, 0.396, 0.4985], ["N", 0.0213, 0.0188, 0.482], ["O", 0.8504, 0.8922, 0.9067], ["O", 0.2921, 0.7106, 0.9721], ["Ga", 0.581, 0.4237, 0.428], ["Ga", 0.1993, 0.2085, 0.2777], ["O", 0.0952, 0.8538, 0.0611], ["O", 0.4635, 0.7182, 0.7843], ["Ga", 0.495, 0.2506, 0.2126], ["Hf", 0.088, 0.1785, 0.5553], ["Ga", 0.3588, 0.5691, 0.0165], ["Ga", 0.0714, 0.9566, 0.1677], ["Hf", 0.2685, 0.4819, 0.5246], ["Hf", 0.0691, 0.4633, 0.9468], ["O", 0.9282, 0.4894, 0.499], ["O", 0.615, 0.5076, 0.5703]]}, "run_times": ["r²SCAN and HSE06 on the channel's crystal in our DFT code (8 atoms): 26 s on 16 vCPUs (Intel Xeon).", "melt, quench and vibrations of the glass with PET-MAD, 6 runs (116 atoms): 2,248 to 2,426 s each on 4 vCPUs (AMD EPYC).", "r²SCAN relaxation of the glass in our DFT code, 6 runs (116 atoms): 146 to 1,427 s each on 16 vCPUs (AMD EPYC, Intel Xeon).", "levels of the glass in our DFT code, once with HSE06 and twice with dielectric-dependent PBE0, 6 runs (116 atoms): 472 to 779 s each on 16 vCPUs (AMD EPYC, Intel Xeon).", "melt and quench of the insulator on the channel with PET-MAD, 10 runs (242 atoms): 514 to 1,281 s each on 16 vCPUs (AMD EPYC, Intel Xeon).", "r²SCAN relaxation of the stack in our DFT code, 10 runs (242 atoms): 130 to 338 s each on 16 vCPUs (AMD EPYC, Intel Xeon)."]}